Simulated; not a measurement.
{"material": "amorphous Ta₄₄Ge₄₀Hf₁₆ oxide", "family": "optical oxide films and glasses", "design": {"base": "Ta", "second": "Ge", "second_percent": 40, "third": "Hf", "third_percent": 16, "fourth": null, "fourth_percent": 0}, "nominal_atomic_percent": {"Ge": 12.42, "Hf": 4.97, "O": 68.94, "Ta": 13.66}, "method": "One cell of this glass, which learned potentials quenched from the melt and DFT then relaxed. One cell's values scatter about the glass's. Springs kept the hot anions from pairing. So fast a quench leaves more disorder than a real glass has, and the composition may really crystallise or unmix. VASP then calculated the cells in r²SCAN+rVV10 at one k-point, without spin. A cell counts as relaxed if no force is over 0.15 eV/Å. A learned potential proposes how the ions follow a strain or a field, and directions in which it slides are pinned. That can leave one cell's modulus a fifth too high. The moduli are Voigt's averages, an upper bound. Neighbours are counted within 1.32 times the cation's usual distance to its three nearest anions, and their means are over the cations. The mean bond length averages each kind of bond's median. The formation energy is from the elements' crystals and molecules, whose runs had their own cutoff and k-meshes, with no correction. The electrons' responses are plain r²SCAN's. The spectrum is of independent electrons on a finer mesh, with the empty bands raised by HSE06's shift. Tauc's line is fitted where α is 30,000 to 200,000 per cm, and no gap is given where it ends well below the cells' lowest transitions. The index is at 633 nm, from ε∞ in a finite field, with that spectrum's dispersion.", "check_against_measurements": {"summary": "Against measurements on dense films and bulk glasses of oxides and oxynitrides, this method's mean error, and its root-mean-square error in a change, were: density 1% low and 5% (45 cases); Young's modulus 18% low and 21% (29 cases); index 1% high and 3% (34 cases); dielectric constant κ 3% low and 37% (76 cases); Tauc gap 13% low and 23% (31 cases, and 1 with no value). Over amorphous materials of all sorts, they were 1% high and 2% for 50 bond lengths, and 1% high and 13% for 53 coordination numbers. No formation energy or thermal conductivity was compared.", "properties": {"density": {"bar": "met", "least_change_taken_as_resolved": "12%"}, "Young's modulus": {"bar": "missed, with an error in a change of 21% (23% among films), against a bar of 11% and 64% for predicting no change", "least_change_taken_as_resolved": "26%"}, "refractive index": {"bar": "missed, with an error in a change of 4.1% among films, against a bar of 3.5% and 19% for predicting no change", "least_change_taken_as_resolved": "7%"}, "dielectric constant κ": {"bar": "missed, with an error in a change of 37% (45% among films), against a bar of 15% and 90% for predicting no change", "least_change_taken_as_resolved": "57%"}, "Tauc gap": {"bar": "missed, with an error in a change of 23%, against a bar of 9% and 39% for predicting no change", "least_change_taken_as_resolved": "26%"}, "mean bond length": {"bar": "missed, with an error in a change of 2.7% among films, against a bar of 2% and 22% for predicting no change", "least_change_taken_as_resolved": "4%"}, "mean coordination number": {"bar": "missed, with an error in a change of 13% (15% among films), against a bar of 10% and 69% for predicting no change", "least_change_taken_as_resolved": "17%"}}}, "atoms_in_the_cell": {"Ge": 13, "Hf": 5, "O": 71, "Ta": 14}, "density_g_per_cm3": 6.459, "youngs_modulus_gpa": 80.356, "mean_coordination": 5.25, "mean_bond_length_angstrom": 1.932, "formation_energy_ev_per_atom": -2.607, "bulk_modulus_gpa": 56.684, "shear_modulus_gpa": 31.793, "failures": [], "structure_from_the_learned_potential": {"cubic_cell_side_angstrom": 11.476, "positions_angstrom": {"Ge": [[5.55, 5.53, 1.598], [10.216, 6.53, 6.216], [9.04, 2.664, 9.078], [4.181, 1.376, 4.646], [5.941, 1.138, 0.204], [0.276, 7.031, 3.745], [5.53, 9.491, 7.37], [8.917, 9.289, 10.199], [5.702, 10.841, 2.433], [5.209, 6.774, 8.371], [7.727, 3.951, 0.075], [6.989, 0.252, 8.975], [1.153, 5.18, 7.361]], "Hf": [[0.385, 0.284, 2.087], [0.614, 2.562, 11.163], [11.401, 11.474, 9.602], [2.804, 3.056, 8.919], [11.073, 8.229, 8.674]], "O": [[6.02, 9.364, 3.243], [6.231, 11.08, 7.576], [10.369, 1.555, 2.402], [11.043, 5.962, 7.714], [5.006, 2.196, 5.928], [0.996, 3.489, 6.976], [6.278, 4.502, 5.761], [1.894, 5.067, 8.971], [3.031, 0.156, 5.296], [8.602, 5.958, 6.151], [6.552, 2.691, 11.35], [0.162, 10.659, 4.273], [10.118, 1.65, 10.009], [4.229, 7.234, 6.965], [3.516, 8.984, 5.041], [11.083, 5.821, 4.853], [6.002, 5.28, 8.141], [1.068, 1.968, 9.332], [8.37, 10.804, 9.506], [2.619, 3.086, 11.029], [4.586, 10.187, 1.191], [1.703, 10.811, 9.031], [9.816, 3.048, 7.549], [11.206, 4.333, 11.153], [2.532, 8.89, 2.607], [9.127, 7.979, 9.081], [6.287, 5.272, 3.128], [10.711, 9.659, 10.304], [6.764, 5.398, 0.337], [8.71, 3.527, 1.436], [1.297, 8.106, 4.669], [8.965, 9.75, 5.475], [8.562, 4.064, 10.015], [5.347, 0.442, 3.741], [1.725, 7.868, 8.31], [10.936, 2.858, 4.643], [1.929, 6.201, 6.194], [2.683, 8.449, 11.145], [7.665, 7.225, 4.142], [9.877, 0.659, 6.051], [8.497, 9.731, 2.907], [11.065, 9.984, 1.593], [0.423, 0.498, 0.063], [10.674, 8.197, 6.584], [4.234, 4.377, 1.447], [0.764, 0.759, 6.756], [4.842, 2.919, 8.963], [1.05, 6.594, 2.266], [1.431, 9.817, 6.301], [3.185, 1.395, 7.822], [1.409, 2.295, 1.635], [10.302, 7.947, 3.424], [4.108, 6.604, 9.715], [5.767, 0.218, 10.226], [7.568, 1.842, 8.546], [6.279, 9.037, 5.881], [10.778, 10.278, 7.932], [2.177, 11.347, 2.842], [0.276, 7.052, 10.322], [6.831, 0.246, 1.42], [10.116, 7.053, 0.947], [4.799, 7.106, 1.463], [8.606, 3.993, 4.092], [3.522, 2.464, 3.407], [8.382, 9.046, 0.332], [4.347, 1.391, 0.919], [11.072, 4.576, 2.196], [2.037, 5.815, 0.125], [6.039, 8.329, 8.6], [3.784, 9.8, 7.478], [3.528, 4.186, 7.193]], "Ta": [[3.274, 2.768, 1.531], [10.646, 10.422, 5.991], [2.447, 11.278, 7.385], [7.498, 9.007, 4.436], [9.692, 8.806, 1.802], [2.095, 10.034, 4.239], [2.572, 8.005, 6.419], [7.456, 5.317, 4.672], [5.23, 3.642, 7.269], [9.963, 3.322, 2.898], [3.656, 8.578, 1.233], [2.248, 6.825, 10.058], [11.06, 2.229, 6.361], [0.108, 5.913, 0.663]]}}, "structure_relaxed_by_dft": {"cubic_cell_side_angstrom": 11.228, "positions_angstrom": {"Ge": [[5.428, 5.194, 1.507], [9.768, 6.465, 6.298], [8.667, 2.993, 8.207], [4.536, 0.97, 4.662], [5.781, 0.658, 0.113], [11.209, 6.967, 3.771], [5.476, 9.34, 7.494], [8.654, 9.368, 9.9], [6.261, 10.539, 2.447], [5.229, 6.505, 8.331], [7.542, 3.398, 11.074], [6.867, 0.579, 8.744], [1.01, 5.123, 7.411]], "Hf": [[0.286, 0.203, 2.084], [0.58, 2.798, 0.044], [10.948, 0.339, 9.341], [2.738, 3.073, 8.907], [10.923, 8.342, 8.527]], "O": [[5.602, 8.892, 2.992], [6.43, 10.79, 7.359], [9.945, 1.277, 2.681], [10.687, 5.97, 7.766], [5.056, 1.884, 6.016], [0.855, 3.414, 7.112], [5.997, 4.319, 5.581], [1.884, 5.085, 8.932], [3.12, 11.202, 5.149], [8.117, 6.018, 6.211], [6.927, 1.842, 10.493], [0.201, 10.414, 4.102], [9.919, 1.751, 8.271], [4.126, 6.927, 7.011], [3.527, 8.613, 4.985], [10.516, 5.766, 4.845], [6.092, 5.048, 8.036], [1.011, 2.001, 9.466], [8.375, 11.052, 9.358], [2.528, 3.255, 11.051], [5.032, 10.271, 1.038], [1.41, 10.55, 8.844], [9.297, 3.577, 6.691], [10.911, 4.472, 10.611], [2.853, 8.482, 2.568], [8.924, 8.015, 8.839], [6.367, 5.047, 2.93], [10.428, 9.672, 10.096], [6.228, 4.525, 0.107], [8.501, 3.252, 1.287], [1.251, 7.896, 4.488], [8.58, 9.548, 5.311], [8.453, 3.931, 9.655], [5.885, 11.163, 4.106], [1.766, 7.752, 8.25], [10.919, 2.895, 4.472], [1.737, 6.023, 6.114], [3.141, 8.387, 10.993], [7.383, 7.078, 4.048], [9.572, 0.745, 5.675], [7.899, 9.742, 2.794], [10.691, 9.702, 1.463], [10.973, 0.893, 0.137], [10.413, 8.11, 6.44], [3.945, 4.333, 1.871], [0.742, 0.77, 6.513], [4.73, 2.826, 9.012], [0.596, 6.403, 2.285], [1.419, 9.531, 6.188], [3.028, 1.376, 7.821], [1.471, 2.012, 1.81], [9.826, 8.006, 3.412], [4.147, 6.235, 9.68], [5.611, 11.088, 9.786], [7.128, 2.131, 7.847], [5.969, 8.62, 5.966], [10.39, 10.238, 7.673], [2.152, 10.835, 2.565], [0.339, 7.23, 10.25], [6.83, 0.695, 1.538], [9.592, 6.972, 0.883], [5.056, 6.862, 1.177], [8.5, 3.893, 4.024], [3.995, 1.892, 3.263], [7.957, 9.138, 0.248], [4.36, 1.588, 0.497], [10.999, 4.041, 1.787], [1.958, 5.867, 0.281], [5.959, 8.104, 8.665], [3.74, 9.63, 7.485], [3.51, 4.007, 7.145]], "Ta": [[3.309, 2.585, 1.618], [10.302, 10.246, 5.771], [2.328, 11.03, 7.278], [7.024, 8.798, 4.478], [9.229, 8.663, 1.712], [2.144, 9.688, 4.087], [2.551, 7.745, 6.348], [7.27, 5.16, 4.615], [5.219, 3.414, 7.251], [9.745, 3.109, 2.809], [4.183, 8.511, 1.356], [2.39, 6.874, 10.01], [10.738, 2.267, 6.194], [11.216, 5.95, 0.503]]}}, "run_times": ["melt and quench on the learned potential PET-MAD-S 1.6 (with VASP's single points, to correct its pressure), 6 runs (100 to 103 atoms): 14,549 to 19,419 s each on 4 vCPUs (AMD EPYC).", "r²SCAN+rVV10 relaxation in VASP, 6 runs (100 to 103 atoms): 1,443 to 5,168 s each on 16 vCPUs (AMD EPYC, Intel Xeon).", "r²SCAN response to a field in VASP, 4 runs (100 to 103 atoms): 1,301 to 4,278 s each on 16 vCPUs (AMD EPYC, Intel Xeon).", "r²SCAN+rVV10 force constants in VASP, 4 runs (100 to 103 atoms): 1,048 to 1,950 s each on 16 vCPUs (AMD EPYC).", "r²SCAN+rVV10 elastic constants in VASP, 6 runs (100 to 103 atoms): 1,784 to 2,863 s each on 16 vCPUs (AMD EPYC, Intel Xeon).", "HSE06 levels in VASP, 4 runs (100 to 103 atoms): 342 to 561 s each on 16 vCPUs (AMD EPYC).", "r²SCAN optical spectrum in VASP, 4 runs (100 to 103 atoms): 677 to 1,023 s each on 16 vCPUs (AMD EPYC, Intel Xeon).", "r²SCAN response to a field in VASP (again, by damped steps, as the Born charges had missed their sum rule) (103 atoms): 5,026 s on 16 vCPUs (AMD EPYC)."]}